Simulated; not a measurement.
{"property": "hyperfine couplings of a paramagnetic defect, as ESR and ENDOR would see them", "host": "bixbyite In₂O₃", "formula": "In2O3", "defect": "Ge on a site of In next to N on a site of O", "symbol": "Ge_In–N_O", "charge": 1, "spin_S": "1/2", "lies_on": "site 1 of In's 2 kinds (6 O at a mean 2.18 Å in the crystal)", "method": "Every coupling is calculated by DFT, and not measured, in the plane-wave PAW program VASP 6.6.1 (a patched build), with the tensors as in Szász, Hornos, Marsman and Gali (Phys. Rev. B 88, 075202). Each is under its method's name: the screened hybrid HSE06; DD-PBE0, an unscreened hybrid with a share of 1/ε∞ = 0.232 of exact exchange (with ε∞ from r²SCAN in our DFT code); the meta-GGA r²SCAN; or the GGA PBEsol. With less exact exchange a trapped carrier tends to spread further. The cell has 160 sites, on r²SCAN's lattice from our DFT code, with the Γ point alone, a cutoff of 400 eV and the PAW files Ge_d_GW, In_d, N and O. The starting structure and the spin came from an earlier search over sites, shapes and spins, in r²SCAN and HSE06 in our DFT code. HSE06 relaxed it at that spin, aiming at forces under 0.05 eV/Å. Each method was then made self-consistent at that one structure and spin, from HSE06's orbitals. The contact term includes VASP's perturbative term for the core's polarisation at N and O, which VASP finds with a GGA's potential in every method. It leaves out the frozen core's polarisation at Ge and In. The calculation is scalar-relativistic, with no spin–orbit coupling, and so has no g shift and no orbital term. It has no vibrations either. Nuclear spins, moments and abundances are from EasySpin's table, after Stone (IAEA INDC(NDS)-0658 and 0650).", "lab_check": "For nuclei other than transition-metal guests' own, the method passed its check against 73 measured couplings of 45 centres: HSE06's median error in a coupling's size was 7%, with 65 within 30%. DD-PBE0's was 7%, r²SCAN's 10% and PBEsol's 19%. HSE06's median error in 16 measured quadrupole couplings' sizes was 8%, and 58 of 71 centres had the point group of their source's model. Signs weren't checked, and many of the measured values were read from abstracts or from others' tables. Another 8 measured centres have no finished calculation.", "known_error": "In tests in HSE06 on a few centres, the largest coupling of the atom with the most spin changed by up to 7% in a cell twice as large (5 centres, in SiC, AlN, Si₃N₄ and HfO₂), by up to 3% with a higher cutoff and finer grids (9 centres), and by under 1% when relaxed further (10). In the first two of those tests, weaker couplings changed by up to 11% and 6%. All of those were at the Γ point. For five more centres in smaller cells of InGaZnO₄, In₂O₃ and ZnO, three of them at a mean-value point, the higher cutoff and finer grids changed none by over 4%. In narrower gaps the spin reaches further, and the errors are larger: for Se⁺ in Si, in PBEsol, 512 sites on a mesh changed the nearest Si's coupling by about 20%, and a weaker one by over a factor of two. Each PAW file was tested on a few small radicals or free ions, against all-electron X2C in PySCF in the same functional, with the coupling's operator by our own code. Each isotope below has VASP's error in a for the worst test with s-like spin, and for the worst with pure p or d spin, whose a comes from polarisation alone, where there was such a test. Those errors are percentages of the all-electron HSE06 value, and a positive one lies on the side away from zero. With p or d spin, much of r²SCAN's and PBEsol's difference from HSE06 in a is this error in the core's treatment, so b and the atoms' spins compare the functionals more fairly. The field gradients weren't tested in that way. Quadrupole couplings of B, Zn, Ga, Ge and In may be somewhat off. Searching 61 defects again, with three times the random moves, found a lower state at 7 of their 183 stable charges (4%).", "definitions": "Couplings are for H = S·A·I, with the state's whole spin S, and include the sign of the isotope's magnetic moment. The isotropic part a is the contact term. The axial part b is half of the dipolar principal value of largest size, so an axial tensor has a + 2b along its axis and a − b across it. At g = 2, 28.0 MHz splits a line by 1 mT. Vzz is the electric field gradient's principal value of largest size, and η is |Vxx − Vyy|/|Vzz|. In the methods other than HSE06, b and Vzz are from the principal values whose axes lie nearest to HSE06's. An atom's spin is the net spin, in electrons, of all the space that is nearer to it than to any other atom, so a vacancy's is shared among its neighbours. The parts by angular momentum are those within its PAW sphere, which misses much of a diffuse orbital and can take in some of a neighbour's. Places are in Å from the defect's middle. They and the axes are in the Cartesian frame of the primitive cell below. A small v is a vacancy.", "notes": ["In the search this charge was never the lowest, at any Fermi level in the gap, so it would be seen only out of equilibrium, as after light or irradiation."], "structure_in_HSE06": {"in_words": "One Ge lies on a 6-fold site of In, with 5 O at 1.93 to 1.99 Å and 1 N at 1.96 Å. One N lies 0.31 Å from a 4-fold site of O, with 1 Ge at 1.96 Å, 3 In at 2.21 to 2.50 Å and 4 O at 2.64 to 2.86 Å. Those two atoms are 1.96 Å apart.", "atoms_as_element_x_y_z_spin": ["Ge -0.37 0.68 0.60 -0.01", "N 0.37 -0.68 -0.60 0.83", "O -1.13 1.97 1.81 0.00", "O -1.66 -0.56 1.40 0.01", "O 0.95 1.87 -0.27 0.07", "O 0.88 -0.10 1.93 0.00", "O -1.62 1.52 -0.71 0.00", "In -0.39 -1.81 -2.33 -0.01", "In 2.15 -1.46 0.55 -0.01", "In 1.87 0.75 -2.00 0.01", "O -1.31 -2.97 -0.78 0.04", "O 1.09 -0.62 -3.48 0.02", "O 3.33 -0.25 -0.88 0.02"]}, "spin_on_all_atoms_by_element": {"HSE06": {"Ge": -0.01, "In": 0.0, "N": 0.83, "O": 0.18}, "DD-PBE0": {"Ge": -0.01, "In": 0.0, "N": 0.83, "O": 0.18}, "r²SCAN": {"Ge": -0.01, "In": 0.0, "N": 0.81, "O": 0.21}, "PBEsol": {"Ge": -0.01, "In": 0.01, "N": 0.72, "O": 0.28}}, "isotopes": {"¹⁴N": {"I": "1", "γ/2π_MHz/T": 3.078, "Q_barn": 0.02044, "natural_abundance_percent": 99.632, "tests_on_radicals": {"with s-like spin": {"all_electron_a_in_HSE06_MHz": 127, "VASP's_error_percent": {"HSE06": 2, "r²SCAN": 13, "PBEsol": 5}}, "with pure p spin": {"all_electron_a_in_HSE06_MHz": 26.2, "VASP's_error_percent": {"HSE06": 6, "r²SCAN": 67, "PBEsol": 22}}, "VASP's_error_in_b_in_HSE06_percent": 3}}, "⁷³Ge": {"I": "9/2", "γ/2π_MHz/T": -1.49, "Q_barn": -0.19, "natural_abundance_percent": 7.73, "tests_on_radicals": {"with s-like spin": {"all_electron_a_in_HSE06_MHz": -209, "VASP's_error_percent": {"HSE06": -3, "r²SCAN": -4, "PBEsol": 0}}, "with pure p spin": {"all_electron_a_in_HSE06_MHz": -60.2, "VASP's_error_percent": {"HSE06": -12, "r²SCAN": -18, "PBEsol": 1}}, "VASP's_error_in_b_in_HSE06_percent": -1}}, "¹¹⁵In": {"I": "9/2", "γ/2π_MHz/T": 9.386, "Q_barn": 0.77, "natural_abundance_percent": 95.71, "tests_on_radicals": {"with s-like spin": {"all_electron_a_in_HSE06_MHz": 3007, "VASP's_error_percent": {"HSE06": -3, "r²SCAN": 0, "PBEsol": 1}}, "with pure p spin": {"all_electron_a_in_HSE06_MHz": -489, "VASP's_error_percent": {"HSE06": -3, "r²SCAN": 2, "PBEsol": -2}}, "VASP's_error_in_b_in_HSE06_percent": 0}}, "¹⁷O": {"I": "5/2", "γ/2π_MHz/T": -5.774, "Q_barn": -0.0256, "natural_abundance_percent": 0.038, "tests_on_radicals": {"with s-like spin": {"all_electron_a_in_HSE06_MHz": -275, "VASP's_error_percent": {"HSE06": 3, "r²SCAN": 15, "PBEsol": 6}}, "with pure p spin": {"all_electron_a_in_HSE06_MHz": -58.8, "VASP's_error_percent": {"HSE06": 5, "r²SCAN": 69, "PBEsol": 19}}, "VASP's_error_in_b_in_HSE06_percent": 2}}}, "about_the_shells": "No symmetry was imposed on the runs. The approximate point group has those of the crystal's operations that keep the nearby atoms within 0.07 Å (0.2 Å in a flexible network, if its bonds match), and the main spins and their couplings within 15%, in HSE06 or on a mesh if one was run. Spins and tensors are averaged over it, since the supercell and its k-point often have less symmetry than the defect. Where they split like nuclei by more than that, the group found is too low. A shell is the nuclei of one element that lie about as far from the defect's middle and whose principal values match within about 5% of the largest, by symmetry or by chance. Its values are their mean, and its place, neighbours and axis are those of one of them. Only the defect's own atoms, those with the most spin and the most strongly coupled are given, and none that lies nearly as close to the defect's image in the next cell. The values are for one frozen structure, whose spin can be gathered on fewer atoms than ESR finds. A real centre that hops or tunnels between like distortions shows their average, and one on another of the host's sites may differ.", "approximate_point_group": "C1", "shells": [{"nucleus": "¹⁴N", "count": 1, "role": "the defect's own and the one with the most spin in HSE06", "place_Å": "0.37 -0.68 -0.60", "neighbours": "1 Ge at 1.96 Å and 3 In at 2.21 to 2.50 Å", "spin_on_each_atom": {"HSE06": 0.833, "DD-PBE0": 0.829, "r²SCAN": 0.806, "PBEsol": 0.719}, "spin_in_its_sphere_in_HSE06": {"s": 0.02, "p": 0.531}, "isotropic_a_MHz": {"HSE06": 25.8, "DD-PBE0": 25.1, "r²SCAN": 51.5, "PBEsol": 20.9}, "core's_part_of_a_in_HSE06_MHz": -38.7, "axial_b_MHz": {"HSE06": 37.1, "DD-PBE0": 37.1, "r²SCAN": 36.7, "PBEsol": 31.9}, "principal_values_in_HSE06_MHz": [100, -11.5, -11.1], "axis_of_b_in_HSE06": "0.51 0.74 -0.44", "quadrupole_coupling_eQVzz/h_MHz": {"HSE06": 4.8, "DD-PBE0": 4.79, "r²SCAN": 4.58, "PBEsol": 3.97}, "η_in_HSE06": 0.49}, {"nucleus": "⁷³Ge", "count": 1, "role": "the defect's own", "place_Å": "-0.37 0.68 0.60", "from_the_nearest_atom_with_the_most_spin_Å": 1.96, "neighbours": "5 O at 1.93 to 1.99 Å and 1 N at 1.96 Å", "spin_on_each_atom": {"HSE06": -0.009, "DD-PBE0": -0.009, "r²SCAN": -0.01, "PBEsol": -0.007}, "spin_in_its_sphere_in_HSE06": {"s": -0.006, "p": -0.009}, "isotropic_a_MHz": {"HSE06": 19.4, "DD-PBE0": 19.0, "r²SCAN": 17.4, "PBEsol": 17.9}, "axial_b_MHz": {"HSE06": 0.37, "DD-PBE0": 0.36, "r²SCAN": 0.41, "PBEsol": 0.25}, "principal_values_in_HSE06_MHz": [20.1, 19.2, 18.8], "axis_of_b_in_HSE06": "-0.23 0.71 0.66", "quadrupole_coupling_eQVzz/h_MHz": {"HSE06": 31.4, "DD-PBE0": 31.3, "r²SCAN": 30.4, "PBEsol": 29.5}, "η_in_HSE06": 0.45}, {"nucleus": "¹¹⁵In", "count": 1, "place_Å": "1.87 0.75 -2.00", "from_the_nearest_atom_with_the_most_spin_Å": 2.5, "neighbours": "5 O at 2.10 to 2.26 Å and 1 N at 2.50 Å", "spin_on_each_atom": {"HSE06": 0.012, "DD-PBE0": 0.012, "r²SCAN": 0.01, "PBEsol": 0.014}, "spin_in_its_sphere_in_HSE06": {"s": -0.007, "p": 0.002, "d": 0.012}, "isotropic_a_MHz": {"HSE06": -196, "DD-PBE0": -194, "r²SCAN": -225, "PBEsol": -142}, "axial_b_MHz": {"HSE06": 12.8, "DD-PBE0": 12.8, "r²SCAN": 11.3, "PBEsol": 10.9}, "principal_values_in_HSE06_MHz": [-210, -207, -170], "axis_of_b_in_HSE06": "0.64 0.63 -0.44", "quadrupole_coupling_eQVzz/h_MHz": {"HSE06": -181, "DD-PBE0": -180, "r²SCAN": -171, "PBEsol": -169}, "η_in_HSE06": 0.44}, {"nucleus": "¹¹⁵In", "count": 1, "place_Å": "-0.39 -1.81 -2.33", "from_the_nearest_atom_with_the_most_spin_Å": 2.21, "neighbours": "5 O at 2.14 to 2.22 Å and 1 N at 2.21 Å", "spin_on_each_atom": {"HSE06": -0.006, "DD-PBE0": -0.005, "r²SCAN": -0.006, "PBEsol": -0.005}, "spin_in_its_sphere_in_HSE06": {"s": -0.006, "p": -0.005, "d": 0.001}, "isotropic_a_MHz": {"HSE06": -158, "DD-PBE0": -155, "r²SCAN": -163, "PBEsol": -161}, "axial_b_MHz": {"HSE06": -1.04, "DD-PBE0": -0.97, "r²SCAN": -1.36, "PBEsol": -0.65}, "principal_values_in_HSE06_MHz": [-160, -158, -156], "axis_of_b_in_HSE06": "0.33 0.77 0.54", "quadrupole_coupling_eQVzz/h_MHz": {"HSE06": 132, "DD-PBE0": 132, "r²SCAN": 127, "PBEsol": 130}, "η_in_HSE06": 0.75}, {"nucleus": "¹¹⁵In", "count": 1, "place_Å": "2.15 -1.46 0.55", "from_the_nearest_atom_with_the_most_spin_Å": 2.25, "neighbours": "5 O at 2.13 to 2.32 Å and 1 N at 2.25 Å", "spin_on_each_atom": {"HSE06": -0.005, "DD-PBE0": -0.005, "r²SCAN": -0.006, "PBEsol": -0.005}, "spin_in_its_sphere_in_HSE06": {"s": -0.006, "p": -0.006, "d": 0.001}, "isotropic_a_MHz": {"HSE06": -148, "DD-PBE0": -145, "r²SCAN": -147, "PBEsol": -144}, "axial_b_MHz": {"HSE06": -3.42, "DD-PBE0": -3.35, "r²SCAN": -3.62, "PBEsol": -2.61}, "principal_values_in_HSE06_MHz": [-155, -145, -143], "axis_of_b_in_HSE06": "0.63 -0.40 0.67", "quadrupole_coupling_eQVzz/h_MHz": {"HSE06": 101, "DD-PBE0": 101, "r²SCAN": 97.4, "PBEsol": 99.6}, "η_in_HSE06": 0.65}, {"nucleus": "¹⁷O", "count": 1, "place_Å": "0.95 1.87 -0.27", "from_the_nearest_atom_with_the_most_spin_Å": 2.64, "neighbours": "1 Ge at 1.98 Å and 3 In at 2.26 to 2.29 Å", "spin_on_each_atom": {"HSE06": 0.068, "DD-PBE0": 0.069, "r²SCAN": 0.073, "PBEsol": 0.087}, "spin_in_its_sphere_in_HSE06": {"s": 0.003, "p": 0.061}, "isotropic_a_MHz": {"HSE06": -18.8, "DD-PBE0": -18.4, "r²SCAN": -20.1, "PBEsol": -13.0}, "core's_part_of_a_in_HSE06_MHz": 10.1, "axial_b_MHz": {"HSE06": -12.2, "DD-PBE0": -12.3, "r²SCAN": -12.9, "PBEsol": -14.4}, "principal_values_in_HSE06_MHz": [-43.3, -6.8, -6.4], "axis_of_b_in_HSE06": "-0.07 0.92 0.38", "quadrupole_coupling_eQVzz/h_MHz": {"HSE06": 3.46, "DD-PBE0": 3.45, "r²SCAN": 3.4, "PBEsol": 3.35}, "η_in_HSE06": 0.72}, {"nucleus": "¹⁷O", "count": 1, "place_Å": "-1.31 -2.97 -0.78", "from_the_nearest_atom_with_the_most_spin_Å": 2.85, "neighbours": "4 In at 2.14 to 2.23 Å", "spin_on_each_atom": {"HSE06": 0.037, "DD-PBE0": 0.037, "r²SCAN": 0.045, "PBEsol": 0.059}, "spin_in_its_sphere_in_HSE06": {"s": 0.002, "p": 0.033}, "isotropic_a_MHz": {"HSE06": -10.3, "DD-PBE0": -10.1, "r²SCAN": -11.8, "PBEsol": -6.6}, "core's_part_of_a_in_HSE06_MHz": 5.47, "axial_b_MHz": {"HSE06": -6.71, "DD-PBE0": -6.81, "r²SCAN": -8.05, "PBEsol": -9.81}, "principal_values_in_HSE06_MHz": [-23.7, -3.73, -3.38], "axis_of_b_in_HSE06": "0.63 0.77 0.05", "quadrupole_coupling_eQVzz/h_MHz": {"HSE06": 1.14, "DD-PBE0": 1.13, "r²SCAN": 1.01, "PBEsol": 0.84}, "η_in_HSE06": 0.45}, {"nucleus": "¹¹⁵In", "count": 1, "place_Å": "-0.38 3.19 -1.60", "from_the_nearest_atom_with_the_most_spin_Å": 4.06, "neighbours": "6 O at 2.12 to 2.29 Å", "spin_on_each_atom": {"HSE06": -0.001, "DD-PBE0": -0.001, "r²SCAN": -0.001, "PBEsol": 0.0}, "isotropic_a_MHz": {"HSE06": -11.8, "DD-PBE0": -11.5, "r²SCAN": -12.9, "PBEsol": -12.9}, "axial_b_MHz": {"HSE06": 0.2, "DD-PBE0": 0.19, "r²SCAN": 0.19, "PBEsol": 0.16}, "principal_values_in_HSE06_MHz": [-12.0, -11.9, -11.4], "axis_of_b_in_HSE06": "-0.04 0.99 0.11", "quadrupole_coupling_eQVzz/h_MHz": {"HSE06": -139, "DD-PBE0": -138, "r²SCAN": -132, "PBEsol": -133}, "η_in_HSE06": 0.95}], "agreement_between_methods": {"about": "Each is against HSE06. The overlap is 1 − Σ|s − s′|/Σ(|s| + |s′|) over all atoms, and is 1 where their spins are the same. The counts and the mean are over the shells above that have a principal value of 5 MHz or more in HSE06, and the mean is of the changes' sizes, in the principal value whose axis lies nearest to that of HSE06's largest. DD-PBE0 has nearly HSE06's share of exact exchange in this host, so their agreement is little test.", "DD-PBE0": {"overlap_of_the_atoms'_spins": 1.0, "shells_with_the_same_sign_of_a": "8 of 8", "same_strongest_shell": true, "mean_change_in_the_largest_principal_value_percent": 1}, "r²SCAN": {"overlap_of_the_atoms'_spins": 0.97, "shells_with_the_same_sign_of_a": "8 of 8", "same_strongest_shell": true, "mean_change_in_the_largest_principal_value_percent": 10}, "PBEsol": {"overlap_of_the_atoms'_spins": 0.89, "shells_with_the_same_sign_of_a": "8 of 8", "same_strongest_shell": false, "mean_change_in_the_largest_principal_value_percent": 10}}, "host_crystal": {"space_group": "Ia-3", "primitive_cell_Å": ["5.0785 5.0785 5.0785", "5.0785 -5.0785 -5.0785", "-5.0785 5.0785 -5.0785"], "supercell_matrix": [[-1, 1, 0], [-1, -1, -2], [-1, -2, -1]], "nearest_image_Å": 14.4}, "run_times": ["a rough start in PBEsol or PBEsol+U, an HSE06 relaxation, and the couplings in HSE06 and then in the three other methods, in VASP (160 atoms): 5,883 s on 32 vCPUs (AMD EPYC)."]}